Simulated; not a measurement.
{"fragment": "IrF", "formula": "IrF", "covered_by": "O*, 8 in the cell, or 7.8 a nm²", "face": "Ir(111)", "about": "Part of a network of reactions for the thermal atomic layer deposition of Ir on itself. The slab was cut from the crystal at rev-vdW-DF2's lattice (a = 3.859 Å), and is 11.1 Å thick, with its lowest 67% of atoms held. In rev-vdW-DF2's tests of this slab with Cl, CO and an adatom, a finer k-mesh than the energies' moved an energy of adsorption by up to 0.02 eV (1.0%), a wider cell (where the site was the same) by 0.05 eV (2.3%), and more held layers by 0.06 eV (2.9%), where the percentages are of those energies' mean size.", "method": "Plane-wave PAW DFT in our DFT code. rev-vdW-DF2 made the structures and vibrations, from starts that learned potentials proposed, and r²SCAN+rVV10, optB88-vdW and RPBE are single points on those structures. optB88-vdW is close kin to rev-vdW-DF2, so their agreement shows little. RPBE has no dispersion, so it binds large fragments too weakly, to the slab and to each other. A star marks what is adsorbed. Energies are electronic, with no zero-point energy unless they say so. PET-MAD ran with D3 dispersion. The slab is Ir96, with its lowest 64 atoms held, in a cell of 1.03 nm² by 27.5 Å, with a dipole correction. Its k-mesh is 2×2 shifted for structures and 3×3 shifted for energies, which are extrapolated from a Gaussian smearing of 0.2 eV. Each energy had a search for lower electronic states. rev-vdW-DF2's also tested for a magnet, and the other methods have spin only where it found one. In a bond or a structure the slab's atoms are marked (s) and the layer's (l), and z is from the slab's highest atom under the layer alone. Atoms count as bonded within 1.22 times the sum of their covalent radii plus 0.1 Å, and hollows of different stacking aren't told apart. Wavenumbers are with the slab held still, so by the reduced mass the stretch of a bond to one of its atoms is too low, by up to about half where that atom is much the lighter. The layer is held still too, so the stretch of a heavy atom's bond to one of its light atoms can be several times too low. The layer's copies are spectators, and whatever the equation names is added to them. Every structure has that same count, which stay whole on the slab but are arranged anew, and its energy is taken against the layer alone, as its own search arranged it, which needn't be the lowest way. What is added can squeeze the spectators into the rest of a small cell, which can cost more than on a wide face at this coverage. Only a metal atom that is added, bare or in a complex, may bond to spectators, and not if one of its ligands is their like. Any other bond to one counts as another species, and so as another step. Whether such a layer would form, or last at a process's temperature, isn't tested here.", "the_layer_alone_in_rev-vdW-DF2": {"copies_by_their_bonds": {"O to 3 Ir": 8}}, "known_errors": ["Against 9 binding energies of H, O and small molecules on Ru, Rh and Ir, derived from measurements, the mean absolute error was 0.33 eV (29% of the mean size) in rev-vdW-DF2, 0.49 (43%) in r²SCAN+rVV10, 0.33 (29%) in optB88-vdW and 0.29 (25%) in RPBE. In rev-vdW-DF2, all of them were too strong. RPBE's error is mostly that of NH₃ and two alkanes, which it binds too weakly or not at all. In rev-vdW-DF2, 7 differences between them of over 0.2 eV (0.61 on average) were 25% off, and 100% had the right sign. So rev-vdW-DF2 missed our pass mark (0.2 eV and 25%, with differences under 50% off and 85% right in sign). Trends between faces are barely tested. No measured case had a halogen, a precursor or a large ligand, or was on Mo or a compound.", "In all 26 whole reactions that were checked against tabulated enthalpies (of metal halides, carbonyls and RuO₄), all four methods put the way from the gaseous precursor to the film too far uphill, by a mean 1.6 to 1.9 eV a molecule (47% to 57% of the mean size). Their spread doesn't show this error, and how it's shared among the steps is unknown.", "That check is of clean faces. Among spectators only two values were checked, water's binding among O on Ru and CO's barrier to burning among O on Rh (with 0.44 of a layer, against the measured 0.5), and the mean absolute error was 0.18 eV (20% of the mean size) in rev-vdW-DF2, 0.33 (37%) in r²SCAN+rVV10, 0.18 (21%) in optB88-vdW and 0.27 (30%) in RPBE. These are too few for a pass.", "A lower arrangement may exist. A fragment that is no step's reactant has seldom had such a start.", "Of 161 random states and tops on covered faces, a search twice as long from another seed found one lower by over 0.1 eV for 29 (18%), by 1.12 eV at most, and only a higher one for 25. It found one for 1 of the 2 that had none.", "In 14 random cases with no spin in the narrower cells, VASP's r²SCAN+rVV10 gave the saddles' heights over their two ends within 0.008 eV of this program's on average (1.0% of their mean size), and 0.04 eV at worst."], "search": "The learned potential PET-MAD relaxed 72 starts, and then 32 changes to the lowest. Another learned potential relaxed the lowest again. DFT relaxed 4 of the proposed structures.", "reaction": "Ir(solid) + HF(g) → IrF* + 0.5 H2(g)", "its_energy_eV": {"covered": {"rev-vdW-DF2": 1.68, "r²SCAN+rVV10": 1.72, "optB88-vdW": 1.53, "RPBE": 1.68, "range": "0.19 eV, 11% of their mean size (0.19 eV without RPBE)", "signs": "agree"}, "clean": {"rev-vdW-DF2": 0.7, "r²SCAN+rVV10": 0.65, "optB88-vdW": 0.57, "RPBE": 0.7}}, "rise_from_the_clean_face_eV": {"rev-vdW-DF2": 0.98, "r²SCAN+rVV10": 1.07, "optB88-vdW": 0.96, "RPBE": 0.98, "range": "0.11 eV, 11% of their mean size (0.11 eV without RPBE)", "signs": "agree"}, "in_rev-vdW-DF2": {"bonded": "Ir to 3 Ir; Ir to a spectator's O", "bonded_on_the_clean_face": "Ir to 3 Ir", "bonds_to_the_slab_Å": {"Ir1–Ir(s)": [2.52, 2.53, 2.79]}, "own_bonds_Å": {"Ir1–F2": 1.88}, "bader_charge_e": 0.39, "bader_charges_e": {"Ir1": 0.93, "F2": -0.53}, "work_function_eV": {"the_layer_alone": 6.22, "with_it": 6.24}, "wavenumbers_cm-1": "77 90 130 143 186 618", "to_the_nearest_spectators_Å": ["Ir1–O(l) 1.83", "Ir1–O(l) 2.90", "Ir1–O(l) 2.91"], "structure_Å": "Ir1 0.00 0.00 2.04; F2 -1.19 -0.69 3.32; Ir(s) 0.19 -1.48 0.00; Ir(s) -1.19 0.90 0.00; Ir(s) 1.65 0.95 0.00; O(l) 1.58 0.92 1.98; O(l) 1.69 -2.21 1.21; O(l) -1.07 2.57 1.20"}, "run_times": ["a search for a fragment's layers with the learned potential PET-MAD (114 atoms): 1,346 s on 16 vCPUs (AMD EPYC).", "anneals by molecular dynamics, and relaxations with a learned potential, and not DFT (104 atoms): 141 s on one shared H100.", "relaxations with a learned potential, and not DFT, 2 runs (104 to 106 atoms): 1 s each on one shared H100.", "rev-vdW-DF2 relaxation of a slab in our DFT code, 8 runs (104 to 106 atoms): 69 to 450 s each on 16 vCPUs (AMD EPYC, Intel Xeon).", "rev-vdW-DF2 single point on a slab in our DFT code, with a search for lower electronic states, 3 runs (104 to 106 atoms): 40 to 1,019 s each on 16 vCPUs (AMD EPYC).", "a search for a fragment's poses with the learned potential PET-MAD (98 atoms): 135 s on 16 vCPUs (AMD EPYC).", "a search for a fragment's poses among spectators with the learned potential PET-MAD (106 atoms): 369 s on 16 vCPUs (AMD EPYC).", "r²SCAN+rVV10 single point on a slab in our DFT code, with a search for lower electronic states, 2 runs (104 to 106 atoms): 213 to 357 s each on 16 vCPUs (AMD EPYC, Intel Xeon).", "optB88-vdW single point on a slab in our DFT code, with a search for lower electronic states, 2 runs (104 to 106 atoms): 60 to 87 s each on 16 vCPUs (AMD EPYC).", "RPBE single point on a slab in our DFT code, with a search for lower electronic states, 2 runs (104 to 106 atoms): 47 to 75 s each on 16 vCPUs (AMD EPYC).", "rev-vdW-DF2 force constants of an adsorbate by finite differences in our DFT code (106 atoms): 319 s on 16 vCPUs (AMD EPYC)."]}